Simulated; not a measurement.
{"formula": "SrRuO3", "space_group": "Pm-3m", "property": "barrier to an atom's migration", "of": {"atom": "O", "mechanism": "interstitial", "path": "the easiest"}, "method": {"name": "a search for hops in the learned potential PET-OMat, which gave no path to be calculated in r²SCAN", "program": "UPET 0.3.1 and ASE 3.30", "known_error": "For self-interstitials in our tests, plain r²SCAN was within 0.06 eV of the measured barrier in four pure metals, and 0.8 eV above it in platinum."}, "notes": ["Within one search, any second potential only recalculates the energies, with no atom moved, and its figures aren't given here.", "The remaining notes are on the crystal's structure and ground state.", "A real form can lie above another if it is made at high pressure or temperature. DFT can also misrank two forms, as r²SCAN puts rutile above anatase, and hcp Co above bcc.", "Without a U, r²SCAN can turn an insulating oxide or halide with moments into a metal.", "r²SCAN can give a metal moments that are too large, or that the real one lacks, and can choose the wrong order."], "caution": "Some of these results are doubtful; see the notes after them.", "structure": {"cell": {"a": 3.938}, "sites": [["Sr", "1a", 0, 0, 0], ["Ru", "1b", 0.5, 0.5, 0.5], ["O", "3c", 0, 0.5, 0.5]], "relaxed_in": "r²SCAN", "starting_structure": "a calculated one from the Materials Project"}, "values": {"barrier_eV": null}, "ground_state": {"method": "r²SCAN", "program": "dft", "energy_above_hull_meV_per_atom": 26, "magnetic_order": "ferromagnetic"}, "notes_on_the_results": {"notes": ["No barrier is given, since the perfect crystal is unstable in the learned potential PET-OMat: relaxed from small random shifts, its atoms end up to 0.4 Å from their sites, and its energy falls by 41 meV per atom, which is too far for the search to follow hops between those sites. That rests on structures that the potential relaxed and DFT didn't.", "The remaining notes are on the crystal's structure and ground state.", "The crystal lies 26 meV per atom above another structure of this formula, one from the Materials Project in space group Pnma.", "The ground state leaves out spin–orbit coupling, which is strong on Ru, and can change or remove the moments, and with them the order and any gap."]}, "run_times": {"this_property": ["The learned potential PET-OMat, relaxations and nudged elastic bands for an interstitial's hops, unfinished (81 atoms): 21 s on 16 vCPUs (AMD EPYC)."]}}